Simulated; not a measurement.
{"formula": "Gd3Lu5O12", "space_group": "P1", "property": "infrared spectrum", "method": {"name": "r²SCAN, from the harmonic vibrations at Γ and the Born charges, with those charges from Berry phases, and with the electronic permittivity in HSE06", "program": "dft", "known_error": "In our tests of r²SCAN on 200 measured infrared and Raman lines of 41 crystals, half of the frequencies were within 1.6% and nine in ten within 7%, soft ones worst, but no intensity was compared with a measurement; none of those tests was on a magnet."}, "notes": ["In our tests HSE06's electronic permittivity was 5% below the measured one in MnO, and 7 to 25% below PBEsol+U's in four oxides.", "By symmetry, the optical modes are 117A, seen in both Raman and infrared spectra.", "Only a few kinds of bond are examined in naming a mode's motion, so it may also stretch others.", "The lines are at their harmonic, transverse frequencies. Stability away from Γ wasn't calculated. Intensities are areas, averaged over directions and for a mole of the formula as it's written. A relative one has the largest as 100. Only the main shares of the kinetic energy are given.", "The remaining notes are on the crystal's structure and ground state.", "The gap in r²SCAN is typically 20 to 30% too narrow, by our tests.", "r²SCAN can choose the wrong magnetic order, or give one to a crystal that really has none."], "caution": "Some of these results are doubtful; see the notes after them.", "structure": {"cell": {"a": 9.098, "b": 9.115, "c": 9.116, "alpha": 109.52, "beta": 109.33, "gamma": 109.41}, "sites": [["Gd", "1a", 0, 0, 0], ["Gd", "1a", 0.0313, 0.7494, 0.2179], ["Gd", "1a", 0.2206, 0.9673, 0.6893], ["Gd", "1a", 0.2862, 0.4665, 0.2518], ["Gd", "1a", 0.5037, 0.9358, 0.4342], ["Gd", "1a", 0.7815, 0.4645, 0.7474], ["Lu", "1a", 0.0011, 0.4966, 0.5013], ["Lu", "1a", 0.2484, 0.2198, 0.4715], ["Lu", "1a", 0.2532, 0.7133, 0.9652], ["Lu", "1a", 0.4674, 0.6823, 0.7198], ["Lu", "1a", 0.5001, 0.4344, 0.9355], ["Lu", "1a", 0.5384, 0.2518, 0.2183], ["Lu", "1a", 0.716, 0.9679, 0.1826], ["Lu", "1a", 0.7508, 0.2173, 0.9698], ["Lu", "1a", 0.752, 0.7155, 0.4651], ["Lu", "1a", 0.9672, 0.1825, 0.7156], ["O", "1a", 0.0183, 0.2596, 0.995], ["O", "1a", 0.0181, 0.748, 0.9544], ["O", "1a", 0.0257, 0.4424, 0.7257], ["O", "1a", 0.2074, 0.4446, 0.4617], ["O", "1a", 0.2205, 0.2338, 0.7126], ["O", "1a", 0.2423, 0.6753, 0.1914], ["O", "1a", 0.2627, 0.7529, 0.7403], ["O", "1a", 0.2912, 0.2068, 0.237], ["O", "1a", 0.2944, 0.9968, 0.4805], ["O", "1a", 0.479, 0.9873, 0.1967], ["O", "1a", 0.4859, 0.1791, 0.9426], ["O", "1a", 0.4931, 0.6846, 0.9814], ["O", "1a", 0.5153, 0.4553, 0.696], ["O", "1a", 0.5196, 0.4908, 0.1973], ["O", "1a", 0.5303, 0.7273, 0.5177], ["O", "1a", 0.7104, 0.9461, 0.9248], ["O", "1a", 0.7131, 0.1831, 0.7032], ["O", "1a", 0.7398, 0.4769, 0.4938], ["O", "1a", 0.7667, 0.9564, 0.4331], ["O", "1a", 0.776, 0.4831, 0.0091], ["O", "1a", 0.7975, 0.2502, 0.2403], ["O", "1a", 0.9786, 0.6995, 0.4275], ["O", "1a", 0.979, 0.9849, 0.2443], ["O", "1a", 0.9814, 0.9431, 0.7308]], "relaxed_in": "r²SCAN", "starting_structure": "a guess, made by putting other elements into another crystal's structure, and relaxing or resizing it with learned potentials"}, "values": {"infrared_active_lines": 117, "strongest_line_cm-1": 279, "its_intensity_km_per_mol": 2125, "total_intensity_km_per_mol": 15409, "highest_polar_longitudinal_frequency_cm-1": 614, "lines": [{"frequency_cm-1": 83, "symmetry": "A", "relative_intensity": 0, "raman_active": true, "kinetic_energy": "Lu 81%, Gd 16%"}, {"frequency_cm-1": 85, "symmetry": "A", "relative_intensity": 0, "raman_active": true, "kinetic_energy": "Lu 56%, Gd 40%"}, {"frequency_cm-1": 88, "symmetry": "A", "relative_intensity": 0, "raman_active": true, "kinetic_energy": "Lu 60%, Gd 34%"}, {"frequency_cm-1": 89, "symmetry": "A", "relative_intensity": 0, "raman_active": true, "kinetic_energy": "Lu 73%, Gd 22%"}, {"frequency_cm-1": 93, "symmetry": "A", "relative_intensity": 0, "raman_active": true, "kinetic_energy": "Gd 54%, Lu 41%"}, {"frequency_cm-1": 94, "symmetry": "A", "relative_intensity": 0, "raman_active": true, "kinetic_energy": "Lu 71%, Gd 25%"}, {"frequency_cm-1": 95, "symmetry": "A", "relative_intensity": 0, "raman_active": true, "kinetic_energy": "Lu 65%, Gd 31%"}, {"frequency_cm-1": 96, "symmetry": "A", "relative_intensity": 0, "raman_active": true, "kinetic_energy": "Lu 69%, Gd 27%"}, {"frequency_cm-1": 97, "symmetry": "A", "relative_intensity": 0, "raman_active": true, "kinetic_energy": "Lu 68%, Gd 28%"}, {"frequency_cm-1": 99, "symmetry": "A", "relative_intensity": 0, "raman_active": true, "kinetic_energy": "Lu 56%, Gd 40%"}, {"frequency_cm-1": 100, "symmetry": "A", "relative_intensity": 0, "raman_active": true, "kinetic_energy": "Lu 54%, Gd 42%"}, {"frequency_cm-1": 101, "symmetry": "A", "relative_intensity": 0, "raman_active": true, "kinetic_energy": "Lu 60%, Gd 36%"}, {"frequency_cm-1": 110, "symmetry": "A", "relative_intensity": 0, "raman_active": true, "kinetic_energy": "Lu 90%"}, {"frequency_cm-1": 112, "symmetry": "A", "relative_intensity": 0, "raman_active": true, "kinetic_energy": "Lu 85%"}, {"frequency_cm-1": 113, "symmetry": "A", "relative_intensity": 0, "raman_active": true, "kinetic_energy": "Lu 80%, Gd 17%"}, {"frequency_cm-1": 117, "symmetry": "A", "relative_intensity": 0, "raman_active": true, "kinetic_energy": "Lu 53%, Gd 43%"}, {"frequency_cm-1": 123, "symmetry": "A", "relative_intensity": 0, "raman_active": true, "kinetic_energy": "Lu 64%, Gd 34%"}, {"frequency_cm-1": 124, "symmetry": "A", "relative_intensity": 0, "raman_active": true, "kinetic_energy": "Lu 73%, Gd 25%"}, {"frequency_cm-1": 124, "symmetry": "A", "relative_intensity": 0, "raman_active": true, "kinetic_energy": "Lu 78%, Gd 20%"}, {"frequency_cm-1": 128, "symmetry": "A", "relative_intensity": 0, "raman_active": true, "kinetic_energy": "Lu 60%, Gd 38%"}, {"frequency_cm-1": 129, "symmetry": "A", "relative_intensity": 0, "raman_active": true, "kinetic_energy": "Gd 53%, Lu 46%"}, {"frequency_cm-1": 130, "symmetry": "A", "relative_intensity": 0, "raman_active": true, "kinetic_energy": "Lu 58%, Gd 40%"}, {"frequency_cm-1": 131, "symmetry": "A", "relative_intensity": 0, "raman_active": true, "kinetic_energy": "Lu 51%, Gd 46%"}, {"frequency_cm-1": 132, "symmetry": "A", "relative_intensity": 0, "raman_active": true, "kinetic_energy": "Lu 66%, Gd 32%"}, {"frequency_cm-1": 134, "symmetry": "A", "relative_intensity": 0, "raman_active": true, "kinetic_energy": "Gd 69%, Lu 28%"}, {"frequency_cm-1": 142, "symmetry": "A", "relative_intensity": 0, "raman_active": true, "kinetic_energy": "Lu 73%, Gd 24%"}, {"frequency_cm-1": 143, "symmetry": "A", "relative_intensity": 0, "raman_active": true, "kinetic_energy": "Lu 62%, Gd 34%"}, {"frequency_cm-1": 144, "symmetry": "A", "relative_intensity": 0, "raman_active": true, "kinetic_energy": "Lu 82%, Gd 16%"}, {"frequency_cm-1": 145, "symmetry": "A", "relative_intensity": 0, "raman_active": true, "kinetic_energy": "Lu 49%, Gd 48%"}, {"frequency_cm-1": 145, "symmetry": "A", "relative_intensity": 0, "raman_active": true, "kinetic_energy": "Gd 52%, Lu 44%"}, {"frequency_cm-1": 168, "symmetry": "A", "relative_intensity": 0, "raman_active": true, "kinetic_energy": "Lu 79%, Gd 16%"}, {"frequency_cm-1": 171, "symmetry": "A", "relative_intensity": 0, "raman_active": true, "kinetic_energy": "Lu 71%, Gd 24%"}, {"frequency_cm-1": 172, "symmetry": "A", "relative_intensity": 0, "raman_active": true, "kinetic_energy": "Lu 67%, Gd 28%"}, {"frequency_cm-1": 174, "symmetry": "A", "relative_intensity": 0, "raman_active": true, "kinetic_energy": "Lu 64%, Gd 31%"}, {"frequency_cm-1": 176, "symmetry": "A", "relative_intensity": 0, "raman_active": true, "kinetic_energy": "Lu 56%, Gd 39%"}, {"frequency_cm-1": 176, "symmetry": "A", "relative_intensity": 0, "raman_active": true, "kinetic_energy": "Lu 58%, Gd 37%"}, {"frequency_cm-1": 177, "symmetry": "A", "relative_intensity": 0, "raman_active": true, "kinetic_energy": "Lu 58%, Gd 37%"}, {"frequency_cm-1": 178, "symmetry": "A", "relative_intensity": 0, "raman_active": true, "kinetic_energy": "Lu 48%, Gd 47%"}, {"frequency_cm-1": 179, "symmetry": "A", "relative_intensity": 0, "raman_active": true, "kinetic_energy": "Lu 48%, Gd 46%"}, {"frequency_cm-1": 181, "symmetry": "A", "relative_intensity": 0, "raman_active": true, "kinetic_energy": "Gd 50%, Lu 46%"}, {"frequency_cm-1": 182, "symmetry": "A", "relative_intensity": 0, "raman_active": true, "kinetic_energy": "Gd 50%, Lu 47%"}, {"frequency_cm-1": 186, "symmetry": "A", "relative_intensity": 0, "raman_active": true, "kinetic_energy": "Gd 70%, Lu 26%"}, {"frequency_cm-1": 217, "symmetry": "A", "relative_intensity": 0, "raman_active": true, "kinetic_energy": "Lu 59%, Gd 40%"}, {"frequency_cm-1": 218, "symmetry": "A", "relative_intensity": 0, "raman_active": true, "kinetic_energy": "Gd 50%, Lu 49%"}, {"frequency_cm-1": 218, "symmetry": "A", "relative_intensity": 0, "raman_active": true, "kinetic_energy": "Gd 52%, Lu 47%"}, {"frequency_cm-1": 270, "symmetry": "A", "relative_intensity": 82, "raman_active": true, "kinetic_energy": "O 92%", "motion": "stretches Lu–O"}, {"frequency_cm-1": 276, "symmetry": "A", "relative_intensity": 71, "raman_active": true, "kinetic_energy": "O 92%", "motion": "stretches Lu–O"}, {"frequency_cm-1": 279, "symmetry": "A", "relative_intensity": 100, "raman_active": true, "kinetic_energy": "O 90%", "motion": "stretches Lu–O"}, {"frequency_cm-1": 298, "symmetry": "A", "relative_intensity": 54, "raman_active": true, "kinetic_energy": "O 93%", "motion": "stretches Lu–O and Gd–O"}, {"frequency_cm-1": 302, "symmetry": "A", "relative_intensity": 14, "raman_active": true, "kinetic_energy": "O 95%", "motion": "stretches Lu–O"}, {"frequency_cm-1": 305, "symmetry": "A", "relative_intensity": 40, "raman_active": true, "kinetic_energy": "O 93%", "motion": "stretches Lu–O"}, {"frequency_cm-1": 309, "symmetry": "A", "relative_intensity": 41, "raman_active": true, "kinetic_energy": "O 93%", "motion": "stretches Lu–O"}, {"frequency_cm-1": 313, "symmetry": "A", "relative_intensity": 7, "raman_active": true, "kinetic_energy": "O 97%", "motion": "stretches Lu–O"}, {"frequency_cm-1": 314, "symmetry": "A", "relative_intensity": 0, "raman_active": true, "kinetic_energy": "O 96%", "motion": "stretches Gd–O"}, {"frequency_cm-1": 316, "symmetry": "A", "relative_intensity": 1, "raman_active": true, "kinetic_energy": "O 96%", "motion": "stretches Lu–O and Gd–O"}, {"frequency_cm-1": 317, "symmetry": "A", "relative_intensity": 4, "raman_active": true, "kinetic_energy": "O 96%", "motion": "stretches Lu–O and Gd–O"}, {"frequency_cm-1": 322, "symmetry": "A", "relative_intensity": 21, "raman_active": true, "kinetic_energy": "O 96%", "motion": "stretches Lu–O"}, {"frequency_cm-1": 323, "symmetry": "A", "relative_intensity": 1, "raman_active": true, "kinetic_energy": "O 99%", "motion": "stretches Lu–O"}, {"frequency_cm-1": 325, "symmetry": "A", "relative_intensity": 5, "raman_active": true, "kinetic_energy": "O 98%", "motion": "stretches Gd–O and Lu–O"}, {"frequency_cm-1": 326, "symmetry": "A", "relative_intensity": 14, "raman_active": true, "kinetic_energy": "O 97%", "motion": "stretches Gd–O and Lu–O"}, {"frequency_cm-1": 328, "symmetry": "A", "relative_intensity": 8, "raman_active": true, "kinetic_energy": "O 97%", "motion": "stretches Gd–O and Lu–O"}, {"frequency_cm-1": 330, "symmetry": "A", "relative_intensity": 6, "raman_active": true, "kinetic_energy": "O 97%", "motion": "stretches Gd–O and Lu–O"}, {"frequency_cm-1": 332, "symmetry": "A", "relative_intensity": 0, "raman_active": true, "kinetic_energy": "O 98%", "motion": "stretches Lu–O and Gd–O"}, {"frequency_cm-1": 342, "symmetry": "A", "relative_intensity": 3, "raman_active": true, "kinetic_energy": "O 98%", "motion": "stretches Lu–O"}, {"frequency_cm-1": 343, "symmetry": "A", "relative_intensity": 27, "raman_active": true, "kinetic_energy": "O 96%", "motion": "stretches Lu–O"}, {"frequency_cm-1": 346, "symmetry": "A", "relative_intensity": 20, "raman_active": true, "kinetic_energy": "O 97%", "motion": "stretches Lu–O"}, {"frequency_cm-1": 348, "symmetry": "A", "relative_intensity": 8, "raman_active": true, "kinetic_energy": "O 98%", "motion": "stretches Lu–O and Gd–O"}, {"frequency_cm-1": 349, "symmetry": "A", "relative_intensity": 1, "raman_active": true, "kinetic_energy": "O 98%", "motion": "stretches Lu–O"}, {"frequency_cm-1": 350, "symmetry": "A", "relative_intensity": 9, "raman_active": true, "kinetic_energy": "O 98%", "motion": "stretches Lu–O and Gd–O"}, {"frequency_cm-1": 351, "symmetry": "A", "relative_intensity": 32, "raman_active": true, "kinetic_energy": "O 97%", "motion": "stretches Lu–O"}, {"frequency_cm-1": 354, "symmetry": "A", "relative_intensity": 17, "raman_active": true, "kinetic_energy": "O 97%", "motion": "stretches Lu–O and Gd–O"}, {"frequency_cm-1": 355, "symmetry": "A", "relative_intensity": 15, "raman_active": true, "kinetic_energy": "O 98%", "motion": "stretches Lu–O and Gd–O"}, {"frequency_cm-1": 356, "symmetry": "A", "relative_intensity": 18, "raman_active": true, "kinetic_energy": "O 98%", "motion": "stretches Lu–O and Gd–O"}, {"frequency_cm-1": 356, "symmetry": "A", "relative_intensity": 46, "raman_active": true, "kinetic_energy": "O 96%", "motion": "stretches Lu–O"}, {"frequency_cm-1": 363, "symmetry": "A", "relative_intensity": 4, "raman_active": true, "kinetic_energy": "O 97%"}, {"frequency_cm-1": 371, "symmetry": "A", "relative_intensity": 1, "raman_active": true, "kinetic_energy": "O 96%", "motion": "stretches Lu–O"}, {"frequency_cm-1": 376, "symmetry": "A", "relative_intensity": 0, "raman_active": true, "kinetic_energy": "O 96%", "motion": "stretches Lu–O and Gd–O"}, {"frequency_cm-1": 378, "symmetry": "A", "relative_intensity": 0, "raman_active": true, "kinetic_energy": "O 97%", "motion": "stretches Lu–O"}, {"frequency_cm-1": 380, "symmetry": "A", "relative_intensity": 1, "raman_active": true, "kinetic_energy": "O 97%", "motion": "stretches Lu–O"}, {"frequency_cm-1": 382, "symmetry": "A", "relative_intensity": 0, "raman_active": true, "kinetic_energy": "O 96%", "motion": "stretches Lu–O and Gd–O"}, {"frequency_cm-1": 386, "symmetry": "A", "relative_intensity": 0, "raman_active": true, "kinetic_energy": "O 97%", "motion": "stretches Lu–O"}, {"frequency_cm-1": 389, "symmetry": "A", "relative_intensity": 1, "raman_active": true, "kinetic_energy": "O 98%", "motion": "stretches Gd–O and Lu–O"}, {"frequency_cm-1": 396, "symmetry": "A", "relative_intensity": 1, "raman_active": true, "kinetic_energy": "O 97%", "motion": "stretches Lu–O"}, {"frequency_cm-1": 398, "symmetry": "A", "relative_intensity": 0, "raman_active": true, "kinetic_energy": "O 98%", "motion": "stretches Lu–O and Gd–O"}, {"frequency_cm-1": 399, "symmetry": "A", "relative_intensity": 0, "raman_active": true, "kinetic_energy": "O 98%", "motion": "stretches Lu–O and Gd–O"}, {"frequency_cm-1": 409, "symmetry": "A", "relative_intensity": 3, "raman_active": true, "kinetic_energy": "O 99%"}, {"frequency_cm-1": 411, "symmetry": "A", "relative_intensity": 3, "raman_active": true, "kinetic_energy": "O 99%"}, {"frequency_cm-1": 416, "symmetry": "A", "relative_intensity": 2, "raman_active": true, "kinetic_energy": "O 99%", "motion": "stretches Lu–O"}, {"frequency_cm-1": 426, "symmetry": "A", "relative_intensity": 0, "raman_active": true, "kinetic_energy": "O 98%", "motion": "stretches Lu–O and Gd–O"}, {"frequency_cm-1": 433, "symmetry": "A", "relative_intensity": 0, "raman_active": true, "kinetic_energy": "O 98%", "motion": "stretches Lu–O"}, {"frequency_cm-1": 436, "symmetry": "A", "relative_intensity": 0, "raman_active": true, "kinetic_energy": "O 98%", "motion": "stretches Lu–O"}, {"frequency_cm-1": 437, "symmetry": "A", "relative_intensity": 0, "raman_active": true, "kinetic_energy": "O 98%", "motion": "stretches Lu–O"}, {"frequency_cm-1": 440, "symmetry": "A", "relative_intensity": 0, "raman_active": true, "kinetic_energy": "O 98%", "motion": "stretches Lu–O and Gd–O"}, {"frequency_cm-1": 453, "symmetry": "A", "relative_intensity": 2, "raman_active": true, "kinetic_energy": "O 99%", "motion": "stretches Lu–O"}, {"frequency_cm-1": 460, "symmetry": "A", "relative_intensity": 5, "raman_active": true, "kinetic_energy": "O 99%", "motion": "stretches Lu–O and Gd–O"}, {"frequency_cm-1": 461, "symmetry": "A", "relative_intensity": 2, "raman_active": true, "kinetic_energy": "O 99%", "motion": "stretches Lu–O and Gd–O"}, {"frequency_cm-1": 464, "symmetry": "A", "relative_intensity": 0, "raman_active": true, "kinetic_energy": "O 99%", "motion": "stretches Lu–O"}, {"frequency_cm-1": 472, "symmetry": "A", "relative_intensity": 0, "raman_active": true, "kinetic_energy": "O 99%", "motion": "stretches Lu–O"}, {"frequency_cm-1": 474, "symmetry": "A", "relative_intensity": 0, "raman_active": true, "kinetic_energy": "O 99%", "motion": "stretches Lu–O"}, {"frequency_cm-1": 486, "symmetry": "A", "relative_intensity": 0, "raman_active": true, "kinetic_energy": "O 99%", "motion": "stretches Lu–O"}, {"frequency_cm-1": 489, "symmetry": "A", "relative_intensity": 0, "raman_active": true, "kinetic_energy": "O 99%", "motion": "stretches Lu–O and Gd–O"}, {"frequency_cm-1": 491, "symmetry": "A", "relative_intensity": 0, "raman_active": true, "kinetic_energy": "O 99%", "motion": "stretches Lu–O"}, {"frequency_cm-1": 511, "symmetry": "A", "relative_intensity": 0, "raman_active": true, "kinetic_energy": "O 98%", "motion": "stretches Lu–O and Gd–O"}, {"frequency_cm-1": 523, "symmetry": "A", "relative_intensity": 0, "raman_active": true, "kinetic_energy": "O 98%", "motion": "stretches Lu–O"}, {"frequency_cm-1": 526, "symmetry": "A", "relative_intensity": 0, "raman_active": true, "kinetic_energy": "O 98%", "motion": "stretches Lu–O"}, {"frequency_cm-1": 531, "symmetry": "A", "relative_intensity": 0, "raman_active": true, "kinetic_energy": "O 98%", "motion": "stretches Lu–O"}, {"frequency_cm-1": 555, "symmetry": "A", "relative_intensity": 7, "raman_active": true, "kinetic_energy": "O 98%", "motion": "stretches Lu–O"}, {"frequency_cm-1": 555, "symmetry": "A", "relative_intensity": 9, "raman_active": true, "kinetic_energy": "O 98%", "motion": "stretches Gd–O and Lu–O"}, {"frequency_cm-1": 558, "symmetry": "A", "relative_intensity": 9, "raman_active": true, "kinetic_energy": "O 97%", "motion": "stretches Lu–O and Gd–O"}, {"frequency_cm-1": 569, "symmetry": "A", "relative_intensity": 0, "raman_active": true, "kinetic_energy": "O 100%", "motion": "stretches Lu–O"}, {"frequency_cm-1": 576, "symmetry": "A", "relative_intensity": 0, "raman_active": true, "kinetic_energy": "O 100%", "motion": "stretches Gd–O and Lu–O"}, {"frequency_cm-1": 577, "symmetry": "A", "relative_intensity": 0, "raman_active": true, "kinetic_energy": "O 100%", "motion": "stretches Lu–O and Gd–O"}, {"frequency_cm-1": 587, "symmetry": "A", "relative_intensity": 0, "raman_active": true, "kinetic_energy": "O 98%", "motion": "stretches Lu–O and Gd–O"}, {"frequency_cm-1": 589, "symmetry": "A", "relative_intensity": 0, "raman_active": true, "kinetic_energy": "O 98%", "motion": "stretches Lu–O"}, {"frequency_cm-1": 594, "symmetry": "A", "relative_intensity": 0, "raman_active": true, "kinetic_energy": "O 98%", "motion": "stretches Lu–O"}, {"frequency_cm-1": 597, "symmetry": "A", "relative_intensity": 0, "raman_active": true, "kinetic_energy": "O 98%", "motion": "stretches Lu–O"}, {"frequency_cm-1": 600, "symmetry": "A", "relative_intensity": 0, "raman_active": true, "kinetic_energy": "O 98%", "motion": "stretches Lu–O and Gd–O"}]}, "ground_state": {"method": "r²SCAN", "program": "dft", "energy_above_hull_meV_per_atom": 9, "magnetic_order": "ferrimagnetic", "kind_of_order_is_decided_in_this_method": false}, "notes_on_the_results": {"notes": ["The second strongest line, at 270 cm⁻¹, is 82% as strong as the strongest, so a small error could make them change places.", "The Born charges, as means over directions and each element's atoms, are 3.77 for Gd, 3.64 for Lu and −2.46 for O. A line's dipole needn't follow from the mean Born charges, since their principal values run from 2.81 to 4.25 for Lu.", "The remaining notes are on the crystal's structure and ground state.", "The magnetic order is undecided, since the lowest states are too close to rank with confidence.", "The gap depends on the order: in r²SCAN and on the same k-points, another state, with opposed spins and no net moment, has a gap that is 0.05 eV wider."]}, "run_times": {"this_property": ["r²SCAN finite-difference Γ-point phonons with their ground state (40 atoms, 3×3×3 k-mesh, spin-polarised): 4.2 h on 16 vCPUs (Intel Xeon).", "r²SCAN single point with Berry-phase polarisation, 241 runs (40 atoms, 3×3×3 k-mesh, spin-polarised): 57 s to 3.0 min each on 16 vCPUs (Intel Xeon), summing to 6.9 h.", "HSE06 single point (40 atoms, 8 k-points, spin-polarised): 4.1 min on 16 vCPUs (Intel Xeon).", "HSE06 DFPT permittivity and Born charges with their ground state (40 atoms, 8 k-points, further k-points of its own for the field's response, spin-polarised): 57 min on 32 vCPUs (Intel Xeon).", "Together these used 209 vCPU-hours."]}}